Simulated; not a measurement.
{"formula": "CrTa2O6", "space_group": "P2_1/c", "property": "Bader charges", "method": {"name": "r²SCAN+U (U = 1 eV on Cr), with Bader's analysis of the density", "program": "our DFT code", "known_error": "In our tests on over 100 crystals, our DFT code's and VASP's mean charges of an element differed by 0.01 e in the median, and by about 0.3 e at most, in perchlorates, where our DFT code's match a calculation with all the electrons."}, "notes": ["A Bader charge is not an oxidation state: in a salt it's usually smaller, and in an alloy it also counts how the atoms share the space.", "Our own script averages the atoms' charges, and gives any maximum of the density on a bond between two like atoms of a non-metal or metalloid to those atoms.", "The values leave out spin–orbit coupling.", "The remaining notes are on the crystal's structure and ground state.", "In our tests on oxides, the gap in r²SCAN with a U missed measured ones by 0.5 eV on average, and was about as often too wide as too narrow.", "r²SCAN+U can choose the wrong magnetic order, or give one to a crystal that really has none."], "caution": "The crystal's structure or ground state is in some doubt; see the notes after the results.", "structure": {"cell": {"a": 4.748, "b": 4.756, "c": 10.319, "beta": 116.14}, "sites": [["Cr", "2a", 0, 0, 0], ["Ta", "4e", 0.3322, 0.0163, 0.3326], ["O", "4e", 0.0266, 0.1867, 0.8264], ["O", "4e", 0.3103, 0.6893, 0.9989], ["O", "4e", 0.3913, 0.226, 0.1839]], "relaxed_in": "r²SCAN+U (U = 1 eV on Cr)", "starting_structure": "a calculated one from the Materials Project"}, "values": {"mean_charges_e": {"Cr": 1.62, "Ta": 3.03, "O": -1.28}, "mean_basin_volumes_Å3": {"Cr": 9.6, "Ta": 9.1, "O": 12.8}}, "ground_state": {"method": "r²SCAN+U", "program": "our DFT code", "energy_above_hull_meV_per_atom": 22, "magnetic_order": "antiferromagnetic"}, "notes_on_the_results": {"notes": ["The remaining notes are on the crystal's structure and ground state.", "The lowest calculated mixture of competing phases rests on the fitted energy of Cr, with which that metal's compounds are usually off by 0.1 eV for each of its atoms, and seldom by over 0.3. Alloys and other metal-rich compounds of Cr are left out in r²SCAN+U, and one of them might lower the mixture."]}, "run_times": {"this_property": ["Our DFT code, r²SCAN+U single point with Bader charges (18 atoms, 180 k-points, spin-polarised): 28 s on 16 vCPUs (AMD EPYC)."]}}